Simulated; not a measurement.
{"formula": "Ba2BiSb2", "space_group": "P4/mbm", "property": "Mössbauer parameters", "of": {"nucleus": "121Sb"}, "method": {"name": "r²SCAN+rVV10", "program": "dft", "known_error": "In our tests its isomer shifts missed 16 measured ones by 0.5 mm/s on average, and its quadrupole couplings missed 83 measured ones of various elements, three of them Sb's, by 10% in the median."}, "notes": ["The parameters are for atoms at rest. Velocities are for the γ ray of 37.13 keV. The coupling is eQVzz, for the ground level's tabulated quadrupole moment Q of −543 mb (Stone, IAEA, INDC(NDS)-0833, 2021).", "The isomer shift is against InSb, from the density at the nucleus by a straight line that is fitted to the measured shifts of 16 sites. In our tests that line put InSb itself at +0.47 mm/s, and not at zero. How well it ranks similar crystals hasn't been tested.", "Spin–orbit coupling is left out, which can move the gradients at and beside Bi and Sb. In our tests it moved some heavy elements' by next to nothing, and Bi's in Bi₂Se₃ by over half."], "structure": {"cell": {"a": 8.479, "c": 5.059}, "sites": [["Ba", "4g", 0.1776, 0.6776, 0], ["Bi", "2b", 0, 0, 0.5], ["Sb", "4h", 0.3767, 0.8767, 0.5]], "relaxed_in": "r²SCAN+rVV10", "starting_structure": "a calculated one from the Alexandria database"}, "values": {"sites": {"Sb": {"isomer_shift_mm_per_s": -0.81, "quadrupole_coupling_mm_per_s": 16.44, "Vzz_1e21_V_per_m2": -37.5, "asymmetry": 0.45, "Vzz_axis": "along c"}}}, "ground_state": {"method": "r²SCAN+rVV10", "program": "dft", "energy_above_hull_meV_per_atom": 54, "magnetic_order": "none"}, "notes_on_the_results": {"notes": ["By Löwdin's projections, Sb's valence shell holds 1.61 s and 3.53 p electrons, of which the p orbital along the axis of Vzz holds 1.41 electrons, and the two across it 1.06 each on average. These counts move charge from anions to cations, so they compare only between sites with like neighbours, and to about 0.03 electron. In our tests such counts followed large changes of a gradient, but not always those of about 10%. In a few test crystals an s electron was worth about −19 mm/s of shift, and a p electron +1.", "The remaining notes are on the crystal's structure and ground state.", "The crystal lies 54 meV per atom above another structure of this formula, a measured one (COD 4311687) in space group Immm."]}, "run_times": {"this_property": ["r²SCAN+rVV10 single point with electric field gradients, 2 runs (10 atoms): 9 s (512 k-points) and 49 s (1,078 k-points) on 16 vCPUs.", "r²SCAN+rVV10 single point (10 atoms, 250 k-points): 46 s on 4 vCPUs (Intel Xeon).", "Together these used 19 vCPU-minutes."]}}